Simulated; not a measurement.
{"formula": "SrF2", "space_group": "Fm-3m", "property": "sound speeds, the Debye temperature, and rough estimates of the thermal conductivity", "method": {"name": "Christoffel's equation for sound, starting from the crystal as relaxed in BEEF-vdW", "program": "VASP 6.6.1", "run_in": "BEEF-vdW", "by_quantity": ["Debye temperature, longitudinal speed of sound, transverse speed of sound: BEEF-vdW, from the elastic constants"], "in_general": "The elastic constants, from strained cells in the ground state's own method, give the speeds and the Debye temperature. Cahill's model gives the conductivity of a glass, and Slack's formula a rough one for the crystal, with no scattering calculated and the anharmonicity guessed from Poisson's ratio. In our test on 51 measured crystals, with r²SCAN's elastic constants, Slack's was typically off by a factor of 2.6, either way. The ground state's own program gives the stresses. Our own scripts fit the elastic constants to them, and apply the published formulas."}, "structure": {"cell": {"a": 5.923}, "sites": [["Sr", "4a", 0, 0, 0], ["F", "8c", 0.25, 0.25, 0.25]], "relaxed_in": "BEEF-vdW", "starting_structure": "a measured one from the Crystallography Open Database"}, "values": {"longitudinal_sound_speed_of_a_polycrystal_in_km/s": 4.92, "shear_sound_speed_of_a_polycrystal_in_km/s": 2.72, "Debye_mean_of_the_sound_speeds_in_km/s": 3.02, "highest_sound_speed_in_any_direction_in_km/s": 5.19, "lowest_sound_speed_in_any_direction_in_km/s": 2.51, "acoustic_impedance_of_a_polycrystal_in_MRayl": 19.8, "Debye_temperature_from_the_elastic_constants_in_K": 348, "least_lattice_thermal_conductivity_at_300_K_by_Cahill's_model_in_W/(m_K)": 0.79, "lattice_thermal_conductivity_at_300_K_by_Slack's_formula_in_W/(m_K)": 8.4}, "notes_on_the_results": {"notes": ["Sound, from the elastic constants by VASP's BEEF-vdW: in a polycrystal 4.92 km/s lengthwise and 2.72 in shear, from a bulk modulus of 57.7 GPa, a shear modulus of 29.8 GPa and a density of 4.02 g/cm³. Its acoustic impedance is 19.8 MRayl.", "The three waves' speeds in km/s are 5.19, 2.51 and 2.51 along a. Over all directions they range from 2.51 to 5.19.", "Debye temperature: 348 K, from a mean speed of 3.02 km/s, which is over the single crystal's directions and weights the slowest waves most.", "Cahill's model gives 0.79 W/(m K) at 300 K for the conductivity that its lattice would have as a glass, which is roughly the least that it could have.", "Slack's formula gives 8.4 W/(m K) at 300 K, for 3 atoms in the primitive cell and a Grüneisen parameter of 1.65, which is only guessed from Poisson's ratio, 0.28. No scattering of phonons was calculated."]}, "run_times": {"this_calculation": ["The learned potential PET-OMat, finite-difference Hessian to precondition DFT's relaxation, 2 runs (3 atoms): 6 to 7 s each on 4 vCPUs (AMD EPYC).", "VASP, BEEF-vdW relaxation in a fixed cell for the elastic constants, 2 runs (3 atoms, 7×7×7 k-mesh, 2 steps): 67 to 95 s each on 16 vCPUs (AMD EPYC).", "Together these used 44 vCPU-minutes."]}}